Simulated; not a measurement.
{"formula": "Mn2O(PO4)", "space_group": "Pnma", "property": "magnetic ground state among collinear orders", "method": {"name": "r²SCAN+U (U = 1.7 eV on Mn)", "program": "dft", "known_error": "On oxides and halides with a U in our tests, it told rightly whether a magnet has a net moment or is an antiferromagnet in 158 of 184, missed measured ordered moments by 0.3 μB on average, and gave an order to 10 of 11 that really have none. Its competing phases and elements may have used one too. Put on one zero, their energies agreed within 0.13 meV per atom in nine of ten, but about one magnetic run in fifty ended in another state."}, "notes": ["The moments are spins alone, and a site's is that within a sphere whose radius is about 0.4 of its atom's shortest bond.", "A label such as Mn1 counts that element's sites, in the structure's order.", "In our tests on oxides, the gap in r²SCAN with a U missed measured ones by 0.5 eV on average, and was about as often too wide as too narrow."], "caution": "Some of these results are doubtful; see the notes after them.", "values": {"magnetic_order": "ferromagnetic", "kind_of_order_is_decided_in_this_method": false, "net_moment_μB_per_formula_unit": 9.0, "magnetisation_T": 1.11, "site_moments_μB": {"Mn1": 3.48, "Mn2": 4.05, "O1": 0.03, "O2": 0.06}, "list_of_orders": [{"order": "parallel spins", "energy_meV_per_magnetic_atom": 0}, {"order": "spins opposed in none of the Mn1–Mn1 pairs at 3.17 Å, 1/4 of the Mn1–Mn2 pairs at 3.18 Å, 1/4 at 3.44 Å and half of the Mn2–Mn2 pairs at 6.89 Å", "energy_meV_per_magnetic_atom": 0.7}, {"order": "spins opposed in none of the Mn1–Mn1 pairs at 3.17 Å, half of the Mn1–Mn2 pairs at 3.18 Å, none at 3.44 Å and none of the Mn2–Mn2 pairs at 6.89 Å", "energy_meV_per_magnetic_atom": 1.1}, {"order": "spins opposed in all of the Mn1–Mn1 pairs at 3.17 Å, half of the Mn1–Mn2 pairs at 3.18 Å, half at 3.44 Å and all of the Mn2–Mn2 pairs at 6.89 Å", "energy_meV_per_magnetic_atom": 22}]}, "structure": {"cell": {"a": 7.651, "b": 6.343, "c": 7.815}, "sites": [["Mn", "4a", 0, 0, 0], ["Mn", "4c", 0.1436, 0.25, 0.3234], ["P", "4c", 0.3647, 0.25, 0.8336], ["O", "4c", 0.0195, 0.25, 0.5483], ["O", "4c", 0.1906, 0.25, 0.9306], ["O", "4c", 0.408, 0.25, 0.391], ["O", "8d", 0.1322, 0.5519, 0.2154]], "relaxed_in": "r²SCAN+U (U = 1.7 eV on Mn)", "starting_structure": "a calculated one from the Materials Project"}, "ground_state": {"method": "r²SCAN+U", "program": "dft", "energy_above_hull_meV_per_atom": 1}, "notes_on_the_results": {"notes": ["By their coarse meshes of k-points, the list's energies can be several meV off.", "The magnetic order is undecided, since the lowest states are too close to rank with confidence. One of them has a net moment of 4.0 μB per formula unit, and the values are for another.", "This is the lowest state found from 40 collinear starts. The list's distances and energies, per Mn, are from rougher runs with fewer k-points, on the structure relaxed from parallel spins. With the two compared states relaxed and with the full k-points, the best other state (spins opposed in none of the Mn1–Mn1 pairs at 3.17 Å, half of Mn1–Mn2 at 3.18 Å, half at 3.44 Å and all of Mn2–Mn2 at 6.89 Å) lies 0.1 meV per Mn higher. The gap depends on the order: in r²SCAN+U and on the same k-points, another state, with a net moment of 4.0 μB per formula unit, has a gap that is 0.35 eV wider. The list leaves out further states, from +1.7 up.", "The electrons with a U may settle in several states, and this is the lowest that a search found in this cell."]}}